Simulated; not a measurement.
{"formula": "Li2MnUSe4", "space_group": "P2/m", "property": "magnetic ground state among collinear orders", "method": {"name": "r²SCAN", "program": "dft", "known_error": "On compounds of Ce, Yb and the actinides in our tests, it told rightly whether a magnet has a net moment or is an antiferromagnet in 29 of 41, and gave moments to 30 of 43 that have no magnetic order. Its competing phases and elements may have used any of our builds. Put on one zero, their energies agreed within 0.13 meV per atom in nine of ten, but about one magnetic run in fifty ended in another state."}, "notes": ["The moments are spins alone, and a site's is that within a sphere whose radius is about 0.4 of its atom's shortest bond.", "A partly filled 5f shell has several states in r²SCAN, and a calculation can end in one that is up to 0.1 eV per atom above the lowest, with another gap and another ranking of the magnetic orders.", "The moments on uranium are the spins alone, without the orbital moment, which opposes the spin and is usually as large or larger. The real moments on uranium, and their order, may be quite different, or they may vanish.", "r²SCAN puts the filled 5f levels of uranium too high and the empty ones too low, so the real gap may be much wider than r²SCAN's."], "caution": "Some of these results are doubtful; see the notes after them.", "structure": {"cell": {"a": 6.764, "b": 4.028, "c": 6.842, "beta": 108.97}, "sites": [["Li", "1a", 0, 0, 0], ["Li", "1e", 0.5, 0.5, 0], ["Mn", "1f", 0, 0.5, 0.5], ["U", "1g", 0.5, 0, 0.5], ["Se", "2m", 0.2375, 0, 0.7392], ["Se", "2n", 0.2424, 0.5, 0.2442]], "relaxed_in": "r²SCAN", "starting_structure": "a calculated one from the Alexandria database"}, "values": {"magnetic_order": "ferromagnetic", "kind_of_order_is_decided_in_this_method": true, "net_moment_μB_per_formula_unit": 7.0, "magnetisation_T": 0.46, "site_moments_μB": {"Mn": 4.45, "U": 2.05}, "list_of_orders": [{"order": "spins opposed in half of the Mn–U pairs at 3.94 Å, none of the Mn–Mn pairs at 4.03 Å and all at 6.84 Å", "energy_meV_per_magnetic_atom": -7.6}, {"order": "spins opposed in half of the Mn–U pairs at 3.94 Å, all of the Mn–Mn pairs at 4.03 Å and all at 6.84 Å", "energy_meV_per_magnetic_atom": -0.5}, {"order": "spins opposed in half of the Mn–U pairs at 3.94 Å, all of the Mn–Mn pairs at 4.03 Å and none at 6.84 Å", "energy_meV_per_magnetic_atom": -0.1}, {"order": "parallel spins", "energy_meV_per_magnetic_atom": 0}, {"order": "spins opposed in all of the Mn–U pairs at 3.94 Å, none of the Mn–Mn pairs at 4.03 Å and all at 6.84 Å", "energy_meV_per_magnetic_atom": 12.3}, {"order": "Mn opposed to U (spins opposed in all of the Mn–U pairs at 3.94 Å, none of the Mn–Mn pairs at 4.03 Å and none at 6.84 Å)", "energy_meV_per_magnetic_atom": 14.4}]}, "ground_state": {"method": "r²SCAN", "program": "dft", "energy_above_hull_meV_per_atom": 17}, "notes_on_the_results": {"notes": ["By their coarse meshes of k-points, the list's energies can be several meV off.", "This is the lowest state found from ten collinear starts. The list's distances and energies, per Mn or U atom, are from rougher runs with fewer k-points, on the structure relaxed from parallel spins. With the two compared states relaxed and with the full k-points, the best other state lies 3.4 meV per Mn or U atom higher. The list leaves out further states, from +0.6 up. In the list, the states at +12.3 and +14.4 are metals.", "Its bands and formation energy have no values with spin–orbit coupling, since the further runs for that didn't find the crystal's gap again, even without the coupling.", "The sizes of their spin moments in μB with the coupling, and in brackets without it, are: Mn 4.45 (4.44), U 1.93 (2.07), net 6.91 (7.00) per formula unit."]}}